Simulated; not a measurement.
{"formula": "NH4OCN", "space_group": "P4/nmm", "property": "orbital make-up of the electronic states", "method": {"name": "r²SCAN+rVV10, with Löwdin's projections of the states", "program": "our DFT code", "known_error": "In our tests on 61 crystals, our DFT code and VASP agreed within 0.05 eV on a centre and 1 point on a share nine times in ten, but another choice of orbitals often changes a share by 10 to 60% of itself, and typically moves a centre by 0.1 eV, or by 0.3 for an early metal's d and 0.7 for a metal's p."}, "notes": ["Our DFT code projects the states on free atoms' orbitals, made orthogonal by Löwdin's method, and our own script averages over energy, so counts and shares are approximate.", "A shell's centre is the mean energy of the middle 80% of its filled states, over all its element's atoms, and its marks are the means around their 10% and 90% points. Its count includes its share of the bonds, so a formally empty shell has one too.", "What a shell has below the lowest energy that is counted, as in the 2s bands of N, O and F, is left out, so its count can be short.", "Energies are from the valence-band top, and states are counted down to −12 eV. A shell may have gaps between its marks, so its centre is a mean and needn't be a level. Weight in a distant band can pull a mark far out, and the centre too.", "The shares of the highest filled and the lowest empty state are means over any states that are degenerate with them. Those within 0.3 eV can differ, since a flatter band nearby can outweigh that state.", "The remaining notes are on the crystal's structure and ground state.", "In a crystal of molecules, the gap in r²SCAN+rVV10 was typically 35 to 45% narrower than by G₀W₀ in our tests."], "caution": "Some of these results are doubtful; see the notes after them.", "structure": {"origin_choice": 2, "cell": {"a": 4.982, "c": 5.537}, "sites": [["C", "2c", 0.25, 0.25, 0.5014], ["H", "8i", 0.25, 0.5808, 0.1081], ["O", "2c", 0.25, 0.25, 0.7175], ["N", "2a", 0.75, 0.25, 0], ["N", "2c", 0.25, 0.25, 0.2851]], "relaxed_in": "r²SCAN+rVV10", "starting_structure": "a calculated one from the Open Quantum Materials Database"}, "values": {"filled_shells": {"C 2p": {"electrons_per_atom": 1.9, "centre_eV": -4.33, "lower_mark_eV": -5.1, "upper_mark_eV": -2.2}, "H 1s": {"electrons_per_atom": 0.5, "centre_eV": -7.12, "lower_mark_eV": -7.8, "upper_mark_eV": -6.0}, "O 2p": {"electrons_per_atom": 4.6, "centre_eV": -3.62, "lower_mark_eV": -6.3, "upper_mark_eV": -0.2}, "N 2p": {"electrons_per_atom": 4.1, "centre_eV": -4.54, "lower_mark_eV": -7.6, "upper_mark_eV": -0.3}}, "shares_within_0.3_eV_of_the_valence_band_top_percent": {"N 2p": 55, "O 2p": 40, "C 2p": 4, "the rest": 1}, "shares_within_0.3_eV_of_the_conduction_band_bottom_percent": {"H 1s": 27, "O 2p": 1, "C 2p": 1, "N 2p": 1, "the rest": 71}, "shares_of_the_highest_filled_state_percent": {"N 2p": 54, "O 2p": 41, "C 2p": 4, "the rest": 1}, "shares_of_the_lowest_empty_state_percent": {"H 1s": 28, "O 2p": 1, "C 2p": 1, "the rest": 70}}, "ground_state": {"method": "r²SCAN+rVV10", "program": "our DFT code", "energy_above_hull_meV_per_atom": 50, "magnetic_order": "none"}, "notes_on_the_results": {"notes": ["The rest of the states lies in shells that aren't named, such as most elements' outer s, or in no orbital, as between the atoms. At the conduction-band bottom it is so large that the named shells are a poor description.", "The remaining notes are on the crystal's structure and ground state.", "Another structure of this formula, a measured one (COD 1566508) in space group P-42_1m, made of separate CH₄ON₂ molecules, lies 48 meV per atom below the crystal."]}, "run_times": {"this_property": ["Our DFT code, r²SCAN+rVV10 single point with density of states (16 atoms, 5×5×5 k-mesh, 1,210-point k-mesh for the density of states): 7 s on 16 vCPUs (Intel Xeon)."]}}